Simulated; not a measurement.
{"formula": "CaAsO3", "space_group": "P-1", "property": "Seebeck coefficient against doping and temperature", "of": {"carriers": "holes"}, "method": {"name": "Boltzmann equation at a constant relaxation time, on r²SCAN's bands with spin–orbit coupling", "program": "The DFT code and BoltzTraP2 26.3.1", "known_error": "In our only tests with gaps over 1 eV in r²SCAN, on three oxides and TiCoSb, whose gaps reach 2.2 eV, it fell short of all 14 measured coefficients, typically by a third."}, "notes": ["BoltzTraP2 interpolated the bands from 339 k-points that symmetry leaves distinct, and misses further points near the edges by about 1 meV.", "Each mass is that of one parabolic band with as many holes and the same conductivity or Seebeck coefficient.", "The values without an axis are for grains of all orientations side by side. In so low a symmetry the axes are the conductivity's principal ones, which are found anew at each doping and temperature.", "While one sign of carrier conducts, the coefficient depends on how the relaxation time changes with energy, and not on its length. The second set of values has scattering in proportion to the density of states, which in doped crystals missed measurements by more, nearly always falling short, and sometimes had the wrong sign.", "The highest power factor is sought among the dopings of 10¹⁷ to 10²¹ per cm³ that give the coefficient the carriers' own sign, and leave the Fermi level within 0.5 eV of the gap.", "Doping only moves the Fermi level in the static crystal's bands, which is crude at 10²¹ per cm³. Phonon drag and polarons are left out, and whether the crystal can be so doped or so heated isn't calculated.", "The remaining notes are on the crystal's structure and ground state.", "The gap in r²SCAN is typically 20 to 30% too narrow, by our tests."], "values": {"net_doping_per_cm3": [1e+18, 1e+19, 1e+20, 1e+21], "seebeck_coefficient_microvolt_per_K": {"300 K": [705, 506, 308, 113], "600 K": [757, 558, 360, 161], "900 K": [785, 586, 388, 188]}, "seebeck_coefficient_with_scattering_by_density_of_states_microvolt_per_K": {"300 K": [679, 480, 283, 93], "600 K": [741, 543, 345, 149], "900 K": [778, 579, 381, 184]}, "seebeck_coefficient_by_axis_microvolt_per_K": {"best conducting": {"300 K": [704, 505, 307, 110], "600 K": [747, 548, 350, 147], "900 K": [766, 568, 369, 165]}, "second": {"300 K": [701, 503, 304, 104], "600 K": [754, 556, 358, 162], "900 K": [798, 599, 402, 217]}, "third": {"300 K": [721, 523, 326, 148], "600 K": [815, 616, 419, 226], "900 K": [840, 642, 443, 232]}}, "conductivity_over_relaxation_time_1e18_per_ohm_m_s": {"300 K": [0.0063, 0.063, 0.62, 5.4], "600 K": [0.0046, 0.046, 0.45, 4.0], "900 K": [0.0036, 0.036, 0.35, 3.2]}, "conductivity_over_relaxation_time_by_axis_1e18_per_ohm_m_s": {"best conducting": {"300 K": [0.013, 0.13, 1.3, 11], "600 K": [0.0092, 0.092, 0.9, 7.9], "900 K": [0.0067, 0.067, 0.66, 5.8]}, "second": {"300 K": [0.0041, 0.041, 0.41, 3.5], "600 K": [0.0029, 0.029, 0.29, 2.5], "900 K": [0.0023, 0.023, 0.23, 2.1]}, "third": {"300 K": [0.0017, 0.017, 0.17, 1.5], "600 K": [0.0017, 0.017, 0.17, 1.7], "900 K": [0.0017, 0.017, 0.17, 1.7]}}, "fermi_level_below_the_valence_band_top_eV": {"300 K": [-0.16, -0.1, -0.04, 0.04], "600 K": [-0.37, -0.25, -0.13, 0.01], "900 K": [-0.59, -0.41, -0.23, -0.03]}, "conductivity_mass_in_electron_masses": {"300 K": [4.5, 4.5, 4.6, 5.2], "600 K": [6.2, 6.2, 6.2, 7.0], "900 K": [7.9, 7.9, 8.0, 8.8]}, "seebeck_mass_in_electron_masses": {"300 K": [5.1, 5.1, 5.0, 4.2], "600 K": [3.8, 3.8, 3.8, 3.4], "900 K": [3.2, 3.2, 3.2, 2.9]}, "highest_power_factor_over_relaxation_time_1e10_W_per_m_K2_s": {"300 K": 8.5, "600 K": 11, "900 K": 11}, "doping_at_that_power_factor_per_cm3": {"300 K": 4e+20, "600 K": 7e+20, "900 K": 9e+20}, "seebeck_coefficient_at_that_power_factor_microvolt_per_K": {"300 K": 180, "600 K": 191, "900 K": 195}, "gap_of_these_bands_eV": 4.41}, "structure": {"cell": {"a": 6.812, "b": 6.866, "c": 6.742, "alpha": 94.02, "beta": 109.9, "gamma": 99.83}, "sites": [["Ca", "2i", 0.2476, 0.3464, 0.3092], ["Ca", "2i", 0.2501, 0.8794, 0.5956], ["As", "2i", 0.2764, 0.3659, 0.7922], ["As", "2i", 0.2823, 0.8298, 0.1296], ["O", "2i", 0.1176, 0.8189, 0.8787], ["O", "2i", 0.1187, 0.201, 0.5649], ["O", "2i", 0.1945, 0.6601, 0.2623], ["O", "2i", 0.3489, 0.0471, 0.2938], ["O", "2i", 0.3962, 0.5377, 0.6701], ["O", "2i", 0.4698, 0.1887, 0.8778]], "relaxed_in": "r²SCAN", "starting_structure": "a guess, made by putting other elements into another crystal's structure, and relaxing or resizing it with learned potentials"}, "ground_state": {"method": "r²SCAN", "program": "dft", "energy_above_hull_meV_per_atom": 0, "magnetic_order": "none"}, "notes_on_the_results": {"notes": ["The bands have a gap of 4.41 eV, against a gap of 4.41 eV without spin–orbit coupling.", "Within 0.3 eV of their top, the valence bands have maxima at the zone-boundary point k = (0, 0, 0.5) (one valley) and at the zone-boundary point k = (−0.5, 0.5, 0.5) (one valley, 0.18 eV lower). Here k is in the reciprocal axes of the conventional cell. Valleys with a barrier of under 15 meV between them count as one."]}, "run_times": {"this_property": ["r²SCAN+SOC single point with band energies, 3 runs (20 atoms, 36 k-points): from 55 s (bands at 76 k-points) to 2.3 min (bands at 151 k-points) on 16 vCPUs (AMD EPYC), summing to 4.5 min.", "BoltzTraP2, band interpolation and Boltzmann transport (20 atoms, 11 bands, 339 irreducible k-points): 3 s on 4 vCPUs (AMD EPYC).", "BoltzTraP2, band interpolation and search for valleys (20 atoms, 11 bands, 339 irreducible k-points): 2 s on 4 vCPUs (AMD EPYC).", "Together these used 73 vCPU-minutes."]}}